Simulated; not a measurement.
{"formula": "Sr13Pt2", "space_group": "P-1", "property": "magnetic moments under pressure", "method": {"name": "r²SCAN, from cells of slightly less and more volume with the shape and atoms relaxed, at 0 K", "program": "dft", "known_error": "In our tests of r²SCAN on three strongly magnetic metals, the net moment's fall with pressure was within 12% of the measured one in two of them, but three times too small in YFe₂, and in 29 crystals whose d ln m/d ln V was 1 or more, another meta-GGA found no magnetic order in half, and typically differed by a factor of two in the rest."}, "notes": ["The values leave out spin–orbit coupling."], "caution": "Some of these results are doubtful; see the notes after them.", "values": {"log_moment_slope_with_log_volume": null, "hydrostatic_bulk_modulus_GPa": 14.1}, "structure": {"cell": {"a": 7.526, "b": 9.652, "c": 11.416, "alpha": 65.06, "beta": 83.45, "gamma": 82.91}, "sites": [["Sr", "1a", 0, 0, 0], ["Sr", "2i", 0.0817, 0.8512, 0.6951], ["Sr", "2i", 0.1419, 0.6997, 0.3805], ["Sr", "2i", 0.233, 0.5319, 0.0797], ["Sr", "2i", 0.3055, 0.3793, 0.7688], ["Sr", "2i", 0.3786, 0.2299, 0.4688], ["Sr", "2i", 0.4737, 0.0722, 0.1574], ["Pt", "2i", 0.192, 0.1152, 0.7325]], "relaxed_in": "r²SCAN", "starting_structure": "a calculated one from the Open Quantum Materials Database"}, "ground_state": {"method": "r²SCAN", "program": "dft", "energy_above_hull_meV_per_atom": 2, "magnetic_order": "ferromagnetic", "kind_of_order_is_decided_in_this_method": false}, "notes_on_the_results": {"notes": ["With 2% less and more volume (steps of 0.02 in ln V), and the shape and atoms relaxed, in the same magnetic order, the pressure changes by +0.29 and −0.27 GPa, which is a bulk modulus of 14.1 GPa. Each 1% of volume changes a by 0.36%, b by 0.34% and c by 0.31%, and the angles too.", "The integral of the spin density's size, which is 0.18 μB per atom, changes by −2.71% when squeezed and by +1.58% when stretched. Those make no single slope, as where the spin state changes. The squeezed side alone gives a d ln m/d ln V of 1.36 and the stretched side 0.79, and neither counts as a result.", "The remaining notes are on the crystal's structure and ground state.", "The magnetic order is undecided, since a rougher run with opposed spins, which are slight within the atomic spheres, ended near or below parallel spins and wasn't followed up. DFT often gives a metal weak moments that the real one lacks, so this one's may not be real."]}, "run_times": {"this_property": ["r²SCAN relaxation in a fixed cell, 9 runs (15 atoms, 140 k-points, spin-polarised): from 3.1 min to 26 min (both of those: 2 steps) on 16 vCPUs, summing to 2.1 h."]}}